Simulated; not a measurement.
{"formula": "ScCr2B2", "space_group": "I4/mmm", "property": "electric field gradients and quadrupole couplings", "method": {"name": "r²SCAN", "program": "dft", "known_error": "In our tests on 74 crystals, 83 quadrupole couplings of various elements lay typically 10% from the measured ones, and within 25% four times in five, though small ones can be far off."}, "notes": ["The gradients are for atoms at rest. Vzz is the tensor's principal value of largest size. A coupling is the size of eQVzz/h, for the isotope's tabulated quadrupole moment Q (Stone, IAEA, INDC(NDS)-0833, 2021).", "The remaining notes are on the crystal's structure and ground state.", "r²SCAN puts the magnetic metals Cr, Fe and Co too low in energy beside many of their compounds, so one that has been made can seem unstable, most of all where that element is among its competing phases."], "caution": "Some of these results are doubtful; see the notes after them.", "structure": {"cell": {"a": 3.33, "c": 9.588}, "sites": [["Sc", "2a", 0, 0, 0], ["Cr", "4d", 0, 0.5, 0.25], ["B", "4e", 0, 0, 0.4061]], "relaxed_in": "r²SCAN", "starting_structure": "a calculated one from the Open Quantum Materials Database"}, "values": {"sites": {"Sc": {"Vzz_1e21_V_per_m2": -2.18, "asymmetry": 0.0, "isotope": "45Sc", "quadrupole_coupling_size_MHz": 11.6, "highest_NQR_line_MHz": 2.48}, "Cr": {"Vzz_1e21_V_per_m2": -2.38, "asymmetry": 0.0, "isotope": "53Cr", "quadrupole_coupling_size_MHz": 8.65, "highest_NQR_line_MHz": 4.32}, "B": {"Vzz_1e21_V_per_m2": -0.43, "asymmetry": 0.0, "Vzz_axis": "along c (towards a neighbouring B)", "isotope": "11B", "quadrupole_coupling_size_MHz": 0.419, "highest_NQR_line_MHz": 0.209}}}, "ground_state": {"method": "r²SCAN", "program": "dft", "energy_above_hull_meV_per_atom": 120, "magnetic_order": "none"}, "notes_on_the_results": {"notes": ["By Löwdin's projections, B's p orbital along the axis of Vzz holds 0.94 electrons, and the two across it 0.91 each on average. These counts move charge from anions to cations, so they compare only between sites with like neighbours, and to about 0.03 electron. In our tests an imbalance of under 0.2 electron followed the gradient poorly.", "At Sc and Cr, a coarser mesh of k-points may change the gradient by up to a quarter, or by 0.04 × 10²¹ V/m² where it is small."]}, "run_times": {"this_property": ["r²SCAN single point with electric field gradients, 2 runs (5 atoms): 16 s (4,000 k-points) and 17 s (7,776 k-points) on 4 vCPUs (AMD EPYC).", "r²SCAN single point (5 atoms, 1,728 k-points): 9 s on 4 vCPUs (AMD EPYC).", "Together these used 2.8 vCPU-minutes."]}}